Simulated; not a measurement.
{"formula": "Ru2Ge3", "space_group": "P-4c2", "property": "relaxed structure and ground state", "method": {"name": "revPBE+D3", "program": "dft", "in_general": "The crystal is relaxed with density functional theory in a plane-wave PAW code, using revPBE+D3, with spin. That is revPBE, a GGA functional, with the D3(BJ) correction for dispersion forces. DFT starts from a learned potential's guess (PET-MAD or PET-OMat) where that lies near the starting structure, and from the starting structure too where the guess goes far. A few collinear magnetic orders are tried wherever a moment survives, and the relaxation keeps the starting symmetry unless such an order lowers it. All this is at 0 K, for perfectly ordered crystals, without zero-point energy, spin–orbit coupling or a Hubbard U."}, "values": {"volume_Å3_per_atom": 14.94, "density_g_per_cm3": 9.34, "formation_energy_eV_per_atom": -0.424, "band_gap_eV": 0.31, "least_direct_gap_eV": 0.31, "magnetic_order": "none"}, "structure": {"cell": {"a": 5.704, "c": 9.182}, "sites": [["Ru", "2a", 0, 0, 0.25], ["Ru", "2d", 0.5, 0.5, 0], ["Ru", "4i", 0, 0.5, 0.1262], ["Ge", "4e", 0.3287, 0.3287, 0.25], ["Ge", "8j", 0.1482, 0.2842, 0.9143]], "relaxed_in": "revPBE+D3", "starting_structure": "a calculated one from the Materials Project", "before_relaxation": {"space_group": "P-4c2", "cell": {"a": 5.739, "c": 9.28}, "sites": [["Ru", "2a", 0, 0, 0.25], ["Ru", "2d", 0.5, 0.5, 0], ["Ru", "4i", 0, 0.5, 0.1235], ["Ge", "4e", 0.3267, 0.3267, 0.25], ["Ge", "8j", 0.1515, 0.2824, 0.9144]]}}, "notes_on_the_results": {"notes": ["Relaxed Ru₂Ge₃: space group P-4c2, 20 atoms in the primitive cell, 14.94 Å³ per atom, 9.34 g/cm³", "Neighbours: Ru1 has 6 Ge (4 at 2.37 and 2 at 2.65 Å) and 4 Ru at 3.07 Å. Ru2 has 8 Ge (4 at 2.48 and 4 at 2.68 Å) and 4 Ru at 3.08 Å. Ru3 has 8 Ge (6 at 2.40 to 2.61 and 2 at 3.04 Å) and 4 Ru (2 at 3.07 and 2 at 3.08 Å). Ge1 has 5 Ru (2 at 2.40, 1 at 2.65 and 2 at 2.68 Å) and 3 Ge (1 at 2.76 and 2 at 2.87 Å). Ge2 has 5 Ru (4 at 2.37 to 2.61 and 1 at 3.04 Å) and 4 Ge (1 at 2.87, 1 at 2.99 and 2 at 3.03 Å).", "Formation energy: −0.424 eV per atom, from hcp Ru (space group P6_3/mmc) and Ge (space group Fd-3m).", "Magnetism: no moments survive from a start with parallel spins.", "Band gap (revPBE+D3): 0.31 eV, direct, at Γ."]}, "run_times": {"this_calculation": ["revPBE+D3 single point, 4 runs (20 atoms): from 8 s (36 k-points, light settings) to 24 s (36 k-points, spin-polarised) on 4 vCPUs (AMD EPYC), summing to 62 s.", "revPBE+D3 relaxation (20 atoms, 75 k-points, 6 steps): 25 s on 4 vCPUs (AMD EPYC).", "revPBE+D3 single point with band energies (20 atoms, 72 k-points, bands at 63 k-points): 20 s on 16 vCPUs (AMD EPYC).", "revPBE+D3 single point with band energies (20 atoms, 72 k-points, bands at 8 k-points): 14 s on 4 vCPUs (AMD EPYC).", "s-dftd3, D3 dispersion energies at several volumes (20 atoms): 1 s on 4 vCPUs (AMD EPYC).", "Together these used 12 vCPU-minutes."]}}